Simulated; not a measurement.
{"formula": "NiTiTeO6", "space_group": "P-31c", "property": "effective masses", "method": {"name": "r²SCAN+U without spin–orbit coupling or phonons, as the bare bands' conductivity masses, averaged over each edge's carriers at 300 K", "program": "The DFT code and BoltzTraP2 26.3.1"}, "notes": ["A carrier's mass is the harmonic mean over directions.", "The distance to the next band is the least at one k-point, among the states within 0.1 eV of the edge.", "The moments are held in their order, which a real crystal may have lost at 300 K. Another order, even of nearly the same energy, can halve or double a heavy mass.", "These masses can depend strongly on the U, and with the same U two codes differed by a quarter in one of our tests. Real carriers in such a crystal may hop as small polarons, which are left out.", "Coordinates of k are in the reciprocal axes of the conventional cell.", "The remaining notes are on the crystal's structure and ground state.", "In our tests on oxides of divalent Mn or Ni, the gap in r²SCAN with a U was mostly too narrow, by up to 1.8 eV.", "r²SCAN+U can choose the wrong magnetic order, or give one to a crystal that really has none."], "caution": "Some of these results are doubtful; see the notes after them.", "values": {"electron_mass_mₑ": 1.3, "electron_masses_by_direction_mₑ": {"in the ab plane": 0.98, "along c": 4.1}, "electron_density_of_states_mass_mₑ": 1.4, "effective_density_of_conduction_states_at_300_K_per_cm3": 4.3e+19, "conduction_bottom_at": "Γ", "distance_to_the_next_conduction_band_of_its_spin_eV": 0.03, "hole_mass_mₑ": 3.6, "hole_masses_by_direction_mₑ": {"in the ab plane": 6.3, "along c": 1.9}, "hole_density_of_states_mass_mₑ": 12, "effective_density_of_valence_states_at_300_K_per_cm3": 9.8e+20, "valence_top_at": "near k = (0.5, −0.17, 0.2)", "distance_to_the_next_valence_band_of_its_spin_eV": 0.09}, "structure": {"cell": {"a": 5.072, "c": 8.847}, "sites": [["Ni", "2b", 0, 0, 0], ["Ti", "2c", "1/3", "2/3", 0.25], ["Te", "2d", "2/3", "1/3", 0.25], ["O", "12i", 0.0059, 0.3554, 0.6324]], "relaxed_in": "r²SCAN+U (U = 2.4 eV on Ni and 1.4 eV on Ti)", "starting_structure": "a calculated one from the Alexandria database"}, "ground_state": {"method": "r²SCAN+U", "program": "dft", "energy_above_hull_meV_per_atom": 56, "magnetic_order": "antiferromagnetic"}, "notes_on_the_results": {"on_the_method": {"known_error": "We have no test on magnets or on bands as narrow as its holes', whose masses depend strongly on the functional and the U, and whose real carriers often hop as small polarons."}}, "run_times": {"this_property": ["r²SCAN+U single point with band energies, 6 runs (18 atoms, 320 k-points, spin-polarised): from 21 s (bands at 1 k-point) to 48 s (bands at 298 k-points) on 16 vCPUs (AMD EPYC), summing to 3.1 min.", "BoltzTraP2, band interpolation and Boltzmann transport (18 atoms, 12 bands, 507 irreducible k-points): 15 s on 4 vCPUs (AMD EPYC).", "Together these used 51 vCPU-minutes."]}}